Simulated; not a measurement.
{"formula": "Nb4CoNi", "space_group": "I422", "property": "shifts of the vibrations at Γ with pressure", "method": {"name": "harmonic modes at Γ, from force constants by perturbation theory in r²SCAN, in cells with 2% less and more volume, with the shape and atoms relaxed", "program": "The DFT code, with our own scripts for the modes and their slopes", "known_error": "In our only test on a metal, Sb, the slope was nearly twice the measured one, while in 14 insulators without moments, half of 62 measured slopes, all under 10 cm⁻¹ per GPa, were met within 0.4."}, "notes": ["A Grüneisen parameter is −d ln ν/d ln V, and a slope is that times the frequency over the bulk modulus, both at zero pressure and 0 K.", "In our tests, two codes' Grüneisen parameters differed by up to 0.15 for lines above 170 cm⁻¹, and mostly by up to 0.4 for those from 90 to 150, and none under 90 was compared. For a line near 90 cm⁻¹ that pressure softens fast, they were −5.9 and −4.4.", "In our tests on 20 non-magnetic metals in r²SCAN, 1.5 times the k-points along each axis changed the highest line's Grüneisen parameter by 3% or less in 18, and by 10 and 14% in the other two.", "The k-points can move a metal's low modes far: in our tests a denser mesh raised one by half in one metal, and made a large imaginary one real in another."], "caution": "Some of these results are doubtful; see the notes after them.", "structure": {"cell": {"a": 6.141, "c": 4.926}, "sites": [["Nb", "8j", 0.1591, 0.6591, 0.25], ["Co", "2a", 0, 0, 0], ["Ni", "2b", 0, 0, 0.5]], "relaxed_in": "r²SCAN", "starting_structure": "a guess, made by putting other elements into another crystal's structure, and relaxing or resizing it with learned potentials"}, "values": {"highest_mode_slope_cm-1_per_GPa": 2.7, "highest_mode_gruneisen_parameter": 1.74, "least_gruneisen_parameter_of_modes_from_50_cm-1": 0.7, "modes": [{"frequency_cm-1": 91, "symmetry": "A2", "allowed_in": "infrared", "gruneisen_parameter": 4.4, "slope_cm-1_per_GPa": 2.0, "kinetic_energy_and_motion": "Nb 91%"}, {"frequency_cm-1": 139, "symmetry": "E", "allowed_in": "Raman and infrared", "gruneisen_parameter": 1.6, "slope_cm-1_per_GPa": 1.1, "kinetic_energy_and_motion": "Nb 90%"}, {"frequency_cm-1": 140, "symmetry": "B1", "allowed_in": "Raman", "gruneisen_parameter": 2.2, "slope_cm-1_per_GPa": 1.5, "kinetic_energy_and_motion": "Nb 100%"}, {"frequency_cm-1": 166, "symmetry": "E", "allowed_in": "Raman and infrared", "gruneisen_parameter": 0.7, "slope_cm-1_per_GPa": 0.6, "kinetic_energy_and_motion": "Nb 53%, Co 25%, Ni 21%"}, {"frequency_cm-1": 166, "symmetry": "B1", "allowed_in": "Raman", "gruneisen_parameter": 2.2, "slope_cm-1_per_GPa": 1.8, "kinetic_energy_and_motion": "Nb 100%"}, {"frequency_cm-1": 182, "symmetry": "A2", "allowed_in": "infrared", "gruneisen_parameter": 1.37, "slope_cm-1_per_GPa": 1.2, "kinetic_energy_and_motion": "Co 46%, Nb 28%, Ni 26%"}, {"frequency_cm-1": 206, "symmetry": "B2", "allowed_in": "Raman", "gruneisen_parameter": 1.67, "slope_cm-1_per_GPa": 1.7, "kinetic_energy_and_motion": "Nb 100%"}, {"frequency_cm-1": 222, "symmetry": "E", "allowed_in": "Raman and infrared", "gruneisen_parameter": 2.23, "slope_cm-1_per_GPa": 2.4, "kinetic_energy_and_motion": "Co 53%, Nb 45%"}, {"frequency_cm-1": 232, "symmetry": "A1", "allowed_in": "Raman", "gruneisen_parameter": 1.36, "slope_cm-1_per_GPa": 1.5, "kinetic_energy_and_motion": "Nb 100%"}, {"frequency_cm-1": 259, "symmetry": "E", "allowed_in": "Raman and infrared", "gruneisen_parameter": 1.93, "slope_cm-1_per_GPa": 2.4, "kinetic_energy_and_motion": "Ni 59%, Nb 36%"}, {"frequency_cm-1": 315, "symmetry": "A2", "allowed_in": "infrared", "gruneisen_parameter": 1.74, "slope_cm-1_per_GPa": 2.7, "kinetic_energy_and_motion": "Ni 53%, Co 41%"}], "bulk_modulus_GPa": 206, "percent_change_of_axes_for_1_percent_of_volume": {"a": 0.34, "c": 0.33}}, "ground_state": {"method": "r²SCAN", "program": "dft", "energy_above_hull_meV_per_atom": 0, "magnetic_order": "none"}, "notes_on_the_results": {"notes": ["If it's really a metal, free electrons largely hide the infrared lines.", "A separate calculation of its harmonic spectrum, by frozen waves, found no imaginary mode at its own wavevectors."]}, "run_times": {"this_property": ["r²SCAN relaxation in a fixed cell, 5 runs (6 atoms, 10×10×10 k-mesh): from 6 s (2 steps) to 9 s (3 steps) on 16 vCPUs (AMD EPYC), summing to 34 s.", "r²SCAN DFPT Γ-point phonons with their ground state, 3 runs (6 atoms, 10×10×10 k-mesh): 4.0 to 4.5 min each on 16 vCPUs (AMD EPYC), summing to 13 min.", "Together these used 3.6 vCPU-hours."]}}